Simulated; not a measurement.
{"material": "amorphous Ga₂O₃", "defect": "Cu in place of Ga", "method": "These results are calculated by density functional theory, in the hybrid HSE06 unless a key names another functional. The film is modelled by 6 periodic cells, with no surface, which were chosen from 8 for a low energy and a wide gap. First the learned potential PET-MAD-S 1.6 quenched them from the melt at about 50 K/ps, with springs to keep hot anions from pairing. r²SCAN then aged each by keeping whichever of over 100 local disturbances lowered it, and r²SCAN+rVV10 relaxed it to zero stress. Plain r²SCAN then relaxed its atoms once more. Each site is a random Ga atom of a cell. The film only relaxes about the defect, and isn't melted or annealed with it, so an impurity that was there during growth may be bonded otherwise. Our plane-wave PAW DFT code relaxed each charge at fixed volume and spin, first in r²SCAN (500 eV) from distorted starts and from the neighbouring charges' structures, and then in HSE06 (450 eV) from the best of those, at the k-point (¼, ¼, ¼), with Γ too for the band edges. Spin–orbit coupling and zero-point motion are left out. Charged cells have Kumagai and Oba's correction, and vertical levels that of Gake et al., both in our own code, with the film's dielectric constants from perturbation theory in r²SCAN, at Γ in one to three of its cells.", "known_error": "In our tests, mostly on vacancies, H and main-group guests in oxides and nitrides, a site's thermodynamic level in HSE06 moved by 0.05 eV in VASP at the same structures (root mean square), by 0.2 in a cell four times as large, and by 0.2 with 60% more starts, which moved a mean of six sites by 0.1. Most hardly moved, and a few by 1 eV or more. Those starts moved HSE06's vertical levels by 0.4 eV, and formation energies in both HSE06 and r²SCAN by 0.2, apart from two sites in Si₃N₄. Where we compared them, HSE06's gaps of such cells lay from about 1.5 eV under measured ones (SiO₂ and AlN) to about 1 over (Nb₂O₅), so whether a level near an edge is in a real film's gap isn't settled.", "check_against_measurements": "In HSE06, eleven vertical levels in amorphous oxides were 0.9 eV from measured absorption, photoemission and detrapping energies (root mean square), which misses our bar of 0.6, though an absorption also has the attraction that these leave out. The error in a change was 1.2 eV, against 2.1 for predicting none. HSE06's thermodynamic levels in two silicate glasses failed against redox potentials in melts: under 80% of pairs were in order, and changes were worse than predicting none. A melt compensates each charge and these cells don't, and the errors follow the defect's charge, by about 1 eV for each unit.", "definitions": "A level is the Fermi level at which two relaxed charges are equal in energy, whatever barrier lies between them. A vertical level keeps the atoms of its first charge, and has no attraction between electron and hole. Each method's edges are its own highest filled and lowest empty levels of the same cell with nothing added. They can be tail states, and they and the film's own traps can lie on the miscoordinated atoms that a fast quench leaves. U is the level at which a charge gains an electron less that at which it loses one. It is given only at sites where every carrier is on or beside the defect, and the spin on the Cu changes in both steps with no bond between anions made or broken, so its mean needn't be the difference of the mean levels. A carrier counts as spread if under about half of it lies in a sphere of 15 atoms' volume. So small a cell can't hold a shallow, hydrogen-like state. A state with no unpaired electron is spin-restricted. Each method has its own state of each charge, which is the lowest that it found, except that one with a spread carrier has to be 0.7 eV lower to count, and one with a carrier trapped elsewhere 0.5 eV. Charges that weren't tried can be lower, as the film itself can trap further carriers. A bond is any contact within 0.45 Å of the covalent radii's sum that no third atom bridges at over 80°. Formation energies have the Fermi level at the method's own valence edge, and exchange atoms with fcc Cu and α-Ga. They leave out what the glass itself gained, where undoing the defect shows a gain. If the Cu held all the change, its formal valence would be the charge plus 3. An atom's spin or share is that in its Voronoi cell.", "charges_tried": ["+1", "0", "−1", "−2"], "site": "2 of 6", "place_angstrom": [10.79, 3.38, 7.6], "bonds_of_the_Ga_that_was_there_in_r2scan": "O at 1.78, O at 1.86, O at 1.88, O at 1.91 Å", "the_host_cells_atoms_by_number_of_bonds_in_r2scan": {"Ga": {"4": 19, "5": 19, "6": 4}, "O": {"2": 2, "3": 53, "4": 8}}, "structure_before_relaxing_made_from_the_r2scan_host": {"lattice_angstrom": [[10.772, 0.074, 0.26], [0.074, 10.744, 0.221], [0.26, 0.223, 10.659]], "positions_angstrom": {"Ga1": [8.66, 9.15, 8.93], "Ga2": [5.09, 0.14, 0.2], "Ga3": [2.61, 4.61, 4.23], "Ga4": [6.27, 3.37, 10.54], "Ga5": [1.39, 2.46, 10.1], "Ga6": [2.58, 6.67, 6.36], "Ga7": [7.23, 2.0, 4.93], "Ga8": [5.84, 1.56, 8.2], "Ga9": [10.03, 5.46, 1.34], "Ga10": [8.7, 2.37, 1.81], "Ga11": [0.92, 3.1, 2.36], "Ga12": [4.63, 1.23, 5.63], "Ga13": [4.9, 5.85, 9.79], "Ga14": [5.24, 5.26, 2.27], "Ga15": [0.95, 8.96, 5.02], "Ga16": [7.4, 4.46, 7.57], "Ga17": [3.65, 9.39, 5.98], "Ga18": [5.76, 6.94, 7.0], "Ga19": [5.61, 9.08, 8.8], "Ga20": [10.11, 10.98, 7.26], "Ga21": [9.74, 5.95, 9.29], "Ga22": [10.93, 10.79, 10.36], "Ga23": [0.41, 8.39, 1.91], "Ga24": [4.31, 2.28, 2.69], "Ga25": [1.49, 1.57, 4.85], "Ga26": [3.27, 7.55, 3.47], "Ga27": [2.95, 7.79, 0.25], "Ga28": [2.09, 5.26, 9.38], "Ga29": [6.81, 7.63, 3.38], "Ga30": [5.12, 10.07, 3.13], "Ga31": [4.14, 4.08, 7.22], "Ga32": [7.16, 9.95, 5.97], "Ga33": [2.99, 10.2, 9.19], "Ga34": [10.86, 6.23, 4.3], "Ga35": [8.72, 1.88, 9.46], "Ga36": [8.7, 7.21, 5.88], "Ga37": [7.86, 4.56, 4.27], "Ga38": [0.92, 8.17, 8.23], "Ga39": [8.25, 9.91, 1.34], "Ga40": [9.87, 0.3, 3.76], "Ga41": [7.17, 7.0, 0.48], "O42": [4.91, 7.31, 8.68], "O43": [9.12, 5.75, 4.71], "O44": [6.49, 4.9, 9.56], "O45": [9.9, 7.72, 8.8], "O46": [0.0, 9.32, 3.41], "O47": [5.4, 2.18, 4.23], "O48": [10.19, 9.26, 0.9], "O49": [7.25, 8.33, 9.73], "O50": [1.88, 8.6, 6.65], "O51": [7.67, 6.41, 7.15], "O52": [7.63, 8.35, 4.84], "O53": [10.49, 6.78, 2.52], "O54": [9.76, 1.83, 7.86], "O55": [1.87, 6.68, 4.57], "O56": [4.22, 7.48, 5.95], "O57": [7.63, 2.39, 0.34], "O58": [6.4, 0.94, 6.41], "O59": [3.78, 5.7, 3.22], "O60": [2.92, 0.62, 5.48], "O61": [0.81, 2.96, 5.79], "O62": [2.79, 2.83, 3.59], "O63": [4.08, 10.0, 7.77], "O64": [4.41, 2.29, 7.21], "O65": [3.24, 6.23, 10.67], "O66": [2.99, 4.82, 6.01], "O67": [8.68, 9.83, 7.24], "O68": [0.93, 4.59, 3.46], "O69": [6.25, 10.74, 9.34], "O70": [5.49, 6.38, 0.83], "O71": [2.75, 9.14, 4.31], "O72": [7.65, 3.6, 5.84], "O73": [6.44, 10.37, 1.71], "O74": [6.34, 8.75, 7.12], "O75": [7.81, 8.09, 1.88], "O76": [0.24, 10.02, 8.37], "O77": [5.3, 10.18, 4.97], "O78": [8.8, 10.69, 10.13], "O79": [8.27, 0.46, 4.75], "O80": [1.9, 0.68, 9.81], "O81": [10.39, 1.86, 10.51], "O82": [0.31, 10.75, 5.48], "O83": [5.05, 8.21, 3.03], "O84": [5.1, 2.04, 10.06], "O85": [1.62, 6.39, 7.92], "O86": [5.66, 5.04, 6.9], "O87": [9.98, 3.72, 1.88], "O88": [4.32, 9.54, 10.5], "O89": [10.46, 7.62, 5.7], "O90": [0.43, 1.56, 3.26], "O91": [6.69, 5.75, 3.37], "O92": [9.4, 4.57, 8.15], "O93": [3.77, 4.57, 8.93], "O94": [4.09, 0.6, 1.95], "O95": [7.28, 2.7, 8.48], "O96": [0.46, 5.71, 10.17], "O97": [2.0, 8.68, 9.66], "O98": [8.96, 0.56, 2.13], "O99": [8.76, 5.98, 10.94], "O100": [7.85, 2.97, 3.35], "O101": [5.19, 3.55, 1.62], "O102": [2.24, 8.05, 1.91], "O103": [1.3, 3.58, 8.66], "O104": [1.89, 3.05, 0.83], "Cu105": [10.79, 3.38, 7.6]}}, "gap_in_hse06_ev": 3.72, "gap_in_r2scan_ev": 2.51, "levels": [{"charges": "+1/0", "above_valence_edge_in_hse06_ev": 1.07, "below_conduction_edge_in_hse06_ev": 2.65, "above_valence_edge_in_r2scan_ev": -0.15, "notes_on_hse06": ["Here the spin changes on the atoms beside the Cu, and hardly on the Cu itself."]}, {"charges": "0/−1", "above_valence_edge_in_hse06_ev": 1.57, "below_conduction_edge_in_hse06_ev": 2.15, "above_valence_edge_in_r2scan_ev": 1.18, "notes_on_hse06": ["Here the spin changes on the atoms beside the Cu, and hardly on the Cu itself."]}, {"charges": "−1/−2", "above_valence_edge_in_hse06_ev": 3.68, "below_conduction_edge_in_hse06_ev": 0.04, "above_valence_edge_in_r2scan_ev": 2.69}], "vertical_levels": [{"from_charge": "+1", "to_charge": "0", "above_valence_edge_in_hse06_ev": 4.06, "below_conduction_edge_in_hse06_ev": -0.34, "notes_on_hse06": ["Here it lies within the conduction band."]}, {"from_charge": "0", "to_charge": "−1", "above_valence_edge_in_hse06_ev": 2.68, "below_conduction_edge_in_hse06_ev": 1.03}, {"from_charge": "−1", "to_charge": "0", "above_valence_edge_in_hse06_ev": 0.37, "below_conduction_edge_in_hse06_ev": 3.34}, {"from_charge": "−1", "to_charge": "−2", "above_valence_edge_in_hse06_ev": 5.0, "below_conduction_edge_in_hse06_ev": -1.29, "notes_on_hse06": ["Here it lies within the conduction band."]}, {"from_charge": "−2", "to_charge": "−1", "above_valence_edge_in_hse06_ev": 2.19, "below_conduction_edge_in_hse06_ev": 1.53}], "states_in_hse06": [{"charge": "+1", "unpaired_electrons": 1, "carriers": "on or beside the defect", "lowest_of_the_charges_tried_at_fermi_levels": "below 1.07 eV", "formation_energy_in_r2scan_ev": 4.47, "correction_included_in_hse06_ev": 0.16, "bonds_of_the_added_Cu": "O at 1.80, O at 1.86, O at 2.04, O at 2.05 Å", "new_bonds_between_anions": ["O54–O61 at 1.45 Å"], "atoms_with_most_spin": [{"atom": "Cu105", "spin": 0.69}], "other_minima": [{"uncorrected_energy_over_this_in_hse06_ev": 0.53, "unpaired_electrons": 3}, {"uncorrected_energy_over_this_in_hse06_ev": 0.54, "unpaired_electrons": 1}, {"uncorrected_energy_over_this_in_hse06_ev": 0.62, "unpaired_electrons": 1}], "unpaired_electrons_tried_in_either_method": [1, 3], "starts": {"HSE06": 7, "r²SCAN": 17}, "largest_force_ev_per_angstrom": 0.018, "relaxed_positions_of_atoms_that_moved_over_0.15_angstrom": {"Ga8": [6.03, 1.54, 8.22], "Ga22": [10.78, 10.85, 10.29], "Ga25": [1.55, 1.33, 4.6], "Ga35": [8.95, 2.92, 9.39], "O53": [10.63, 6.71, 2.53], "O54": [10.52, 2.09, 7.08], "O55": [1.91, 6.53, 4.61], "O57": [7.7, 2.73, 0.32], "O61": [0.33, 2.56, 5.6], "O66": [2.72, 4.52, 6.15], "O68": [0.86, 4.42, 3.65], "O76": [0.34, 10.12, 8.31], "O78": [8.85, 10.54, 10.14], "O81": [10.38, 2.0, 10.08], "O82": [0.33, 10.66, 5.36], "O84": [5.24, 2.01, 10.04], "O90": [0.47, 1.42, 3.1], "O92": [9.19, 4.54, 8.48], "O95": [7.49, 2.66, 8.29], "O103": [1.47, 3.7, 8.75], "Cu105": [11.96, 3.54, 7.24]}}, {"charge": "0", "unpaired_electrons": 2, "carriers": "on or beside the defect", "lowest_of_the_charges_tried_at_fermi_levels": "above 1.07 eV and below 1.57 eV", "formation_energy_in_r2scan_ev": 4.32, "bonds_of_the_added_Cu": "O at 1.79, O at 1.91, O at 1.94, O at 2.01 Å", "atoms_with_most_spin": [{"atom": "O61", "spin": 0.85, "from_the_added_atom_angstrom": 1.8, "bonds": "Cu at 1.79, Ga at 1.89 Å"}, {"atom": "Cu105", "spin": 0.82}, {"atom": "O54", "spin": 0.11, "from_the_added_atom_angstrom": 1.9, "bonds": "Ga at 1.80, Ga at 1.91, Cu at 1.94 Å"}], "other_minima": [{"uncorrected_energy_over_this_in_hse06_ev": 0.35, "unpaired_electrons": 0}, {"uncorrected_energy_over_this_in_hse06_ev": 3.03, "unpaired_electrons": 2, "carriers": "some away from the defect"}], "unpaired_electrons_tried_in_either_method": [0, 2], "starts": {"HSE06": 3, "r²SCAN": 14}, "largest_force_ev_per_angstrom": 0.021, "relaxed_positions_of_atoms_that_moved_over_0.15_angstrom": {"Ga25": [1.59, 1.44, 4.73], "Ga35": [8.89, 2.54, 9.27], "O54": [9.65, 1.9, 7.63], "O57": [7.69, 2.57, 0.26], "O61": [0.98, 2.84, 5.85], "O81": [10.38, 1.96, 10.34], "O92": [9.35, 4.37, 8.48]}}, {"charge": "−1", "unpaired_electrons": 1, "carriers": "on or beside the defect", "lowest_of_the_charges_tried_at_fermi_levels": "above 1.57 eV and below 3.68 eV", "formation_energy_in_r2scan_ev": 5.5, "correction_included_in_hse06_ev": 0.13, "bonds_of_the_added_Cu": "O at 1.77, O at 1.84, O at 1.94 Å", "atoms_with_most_spin": [{"atom": "Cu105", "spin": 0.75}, {"atom": "O61", "spin": 0.1, "from_the_added_atom_angstrom": 1.8, "bonds": "Cu at 1.77, Ga at 1.79 Å"}], "unpaired_electrons_tried_in_either_method": [1], "starts": {"HSE06": 2, "r²SCAN": 13}, "largest_force_ev_per_angstrom": 0.034, "relaxed_positions_of_atoms_that_moved_over_0.15_angstrom": {"Ga22": [10.77, 10.86, 10.31], "Ga25": [1.56, 1.46, 4.71], "Ga35": [9.0, 2.7, 9.22], "O54": [9.94, 1.97, 7.74], "O57": [7.74, 2.62, 0.23], "O61": [0.97, 2.99, 5.44], "O78": [8.83, 10.52, 10.15], "O90": [0.48, 1.46, 3.13], "O92": [9.15, 4.5, 8.49], "Cu105": [11.4, 3.18, 7.42]}}, {"charge": "−2", "unpaired_electrons": 0, "carriers": "on or beside the defect", "lowest_of_the_charges_tried_at_fermi_levels": "above 3.68 eV", "formation_energy_in_r2scan_ev": 8.19, "correction_included_in_hse06_ev": 0.55, "bonds_of_the_added_Cu": "O at 1.79, O at 1.81 Å", "other_minima": [{"uncorrected_energy_over_this_in_hse06_ev": 0.14, "unpaired_electrons": 0}, {"uncorrected_energy_over_this_in_hse06_ev": 1.03, "unpaired_electrons": 2, "carriers": "some away from the defect"}], "unpaired_electrons_tried_in_either_method": [0, 2], "starts": {"HSE06": 3, "r²SCAN": 15}, "largest_force_ev_per_angstrom": 0.009, "relaxed_positions_of_atoms_that_moved_over_0.15_angstrom": {"Ga3": [2.48, 4.36, 4.42], "Ga10": [8.79, 2.36, 1.67], "Ga22": [10.75, 10.84, 10.3], "Ga25": [1.54, 1.45, 4.76], "Ga35": [9.01, 2.7, 9.18], "O44": [6.45, 5.05, 9.76], "O57": [7.76, 2.61, 0.2], "O59": [3.73, 5.62, 3.35], "O61": [1.28, 3.09, 5.44], "O66": [3.15, 4.91, 6.04], "O68": [1.0, 4.66, 3.34], "O70": [5.37, 6.48, 0.93], "O78": [8.81, 10.46, 10.16], "O92": [9.1, 4.52, 8.5], "O95": [7.19, 2.86, 8.42], "O96": [0.46, 5.92, 10.25], "O103": [1.16, 3.74, 8.96], "O104": [1.98, 2.9, 0.88], "Cu105": [11.85, 3.37, 7.47]}}]}